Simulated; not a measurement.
{"material": "V(110) on KCl(110) (rock salt structure)", "family": "metal films on oxides and halides", "design": {"metal": "V(110)", "substrate": "KCl(110)"}, "interface": "V(110) on KCl(110) (rock salt structure)", "metal_structure": "bcc", "model": "A clean film on a clean face, at 0 K. It is strained to a common cell with at least six of its atoms to a layer, and never to a smaller one or a multiple of that, even where the two lattices match, so it usually meets the face at many different sites. The work of adhesion is the work to part them, or twice the metal's surface energy if that is less. The contact angle follows from it by the Young–Dupré equation.", "method": "r²SCAN+rVV10 with PAW at 450 eV, in the DFT code. The learned potential PET-MAD searched for the face's reconstruction and the film's placing, and DFT relaxed the lowest that it found, with the ceramic's lower half held and the film's outer layers rigid. There is no dipole correction. Each material's crystal and surface energy, and an insulator's band edges, were calculated once beforehand, and aren't among this design's timed runs.", "check_against_measurements": {"summary": "The work of adhesion was compared with published wetting, mostly read at second hand (Harding 1970, Ogino 1973, Li 1992, Gladkikh 2015, and others). Nearly all is of liquid drops, whose works were divided by 0.78, the median ratio of the liquids' measured tensions to the calculated surface energies. On 46 pairs, changes were 0.73 J/m² off, against 0.84 for predicting none, but changes of substrate alone were no better than predicting none, and Fe, Co and Ni on silica came out about 1 J/m² too low. So the least change is supported only for a change of metal. A single contact angle, fitted to all pairs, does better, at 0.60. Pairs that reacted in the laboratory were left out, though some are allowed here, such as Ti on MgO. The angle was not scored, and the height and the barrier are unchecked. Three pairs that were found later, on Y₂O₃ and BaTiO₃, were missed by 0.4 to 0.6 J/m², and leave those figures nearly as they are. Only 16 of the listed crystals were compared, so the rest are unchecked, as are films of Sb, Bi and compounds.", "properties": {"work of adhesion": {"bar": "missed, with an error in a change of 0.73 J/m² where at most 0.45 was allowed, and 73% of signs right where 80% were needed", "least_change_taken_as_resolved": "0.8 J/m²"}}, "failed": {"a work of adhesion's change between two substrates": "an error in a change of 0.68 J/m², against a bar of 0.45 and 0.60 for predicting no change"}}, "work_of_adhesion_J_per_m2": 0.68, "work_to_part_J_per_m2": 0.68, "work_to_part_before_sides_relax_J_per_m2": 0.99, "work_to_part_by_PET_MAD_J_per_m2": 0.41, "given_back_as_sides_relax_J_per_m2": {"film": 0.13, "ceramic": 0.19}, "contact_angle_degrees": 140, "metal_surface_energy_J_per_m2": 2.92, "ceramic_surface_energy_mean_of_both_faces_J_per_m2": 0.36, "first_layer_above_highest_ceramic_atom_angstrom": 1.97, "first_layer_to_nearest_ceramic_atom": {"V–K": {"least_angstrom": 3.27, "mean_angstrom": 3.76, "film_atoms": 9, "film_atoms_near_the_least": 4, "near_means_within_angstrom": 0.35}, "V–Cl": {"least_angstrom": 2.48, "mean_angstrom": 3.28, "film_atoms": 9, "film_atoms_near_the_least": 4, "near_means_within_angstrom": 0.35}}, "in_the_top_angstrom_of_a_cell_of_the_bare_face": "1 Cl and 1 K", "area_angstrom2": 55.0, "film_principal_strains": [-0.0123, -0.0123], "angle_as_laid_between_film_shortest_in_plane_bond_and_face_shortest_repeat_degrees": 15.8, "k_mesh": [4, 4, 1], "electron_barrier_with_HSE06_edges_eV": 1.36, "ceramic_HSE06_gap_on_its_mesh_eV": 6.6, "barrier_range_over_the_middle_atoms_eV": 0.98, "barrier_definition": "The bulk's HSE06 conduction edge, lined up on the electrostatic potential at the slab's middle atoms, less the slab's r²SCAN+rVV10 Fermi level. The range is the span of those atoms' line-ups. That span is between single sites of a thin, relaxed slab, and isn't the mean's error. In 173 test designs the innermost atoms alone moved the mean by at most about 0.25 eV.", "bulk_HSE06_and_r2SCAN_edges_seconds_on_16_CPUs": 6, "structure_relaxed_by_PET_MAD": {"cell_angstrom": [[4.409, 6.235, 0.0], [-4.409, 6.235, 0.0], [0.0, 0.0, 26.948]], "elements": ["K", "K", "Cl", "Cl", "K", "K", "Cl", "Cl", "K", "K", "Cl", "Cl", "K", "K", "Cl", "Cl", "V", "V", "V", "V", "V", "V", "V", "V", "V", "V", "V", "V", "V", "V", "V", "V", "V", "V", "V", "V", "V", "V", "V", "V", "V", "V", "V", "V", "V", "V", "V", "V", "V", "V", "V", "V"], "positions_angstrom": [[-2.206, 9.35, 5.544], [2.203, 9.35, 5.544], [-2.202, 6.231, 5.5], [2.207, 6.231, 5.5], [0.0, 0.0, 7.645], [-0.0, 6.235, 7.645], [-0.0, 3.118, 7.645], [-0.0, 9.353, 7.645], [2.206, 3.157, 9.874], [-2.114, 3.15, 9.937], [-2.238, 6.25, 9.868], [2.158, 6.292, 9.886], [-4.464, 6.424, 11.979], [-0.104, 6.212, 12.046], [0.176, 3.207, 12.15], [0.015, 9.316, 13.054], [2.835, 15.003, 14.999], [1.43, 12.912, 15.159], [3.892, 12.243, 15.24], [-0.106, 10.857, 14.995], [2.447, 10.167, 15.156], [0.424, 15.666, 14.72], [0.93, 8.037, 14.982], [-1.043, 13.598, 15.161], [1.893, 17.762, 15.132], [2.38, 16.377, 17.12], [0.912, 14.313, 17.123], [3.363, 13.624, 17.161], [-0.558, 12.212, 17.154], [1.896, 11.538, 17.167], [4.366, 10.834, 17.16], [0.416, 9.455, 17.103], [2.88, 8.776, 17.127], [1.412, 6.704, 17.171], [2.873, 15.004, 19.343], [1.403, 12.926, 19.343], [3.853, 12.233, 19.343], [-0.066, 10.848, 19.343], [2.383, 10.155, 19.343], [0.424, 15.697, 19.343], [0.913, 8.076, 19.343], [-1.046, 13.619, 19.343], [1.893, 17.776, 19.343], [2.383, 16.39, 21.448], [0.913, 14.312, 21.448], [3.363, 13.619, 21.448], [-0.556, 12.233, 21.448], [1.893, 11.54, 21.448], [4.342, 10.848, 21.448], [0.424, 9.462, 21.448], [2.873, 8.769, 21.448], [1.403, 6.691, 21.448]]}, "structure_relaxed_by_DFT": {"cell_angstrom": [[4.409, 6.235, 0.0], [-4.409, 6.235, 0.0], [0.0, 0.0, 26.948]], "elements": ["K", "K", "Cl", "Cl", "K", "K", "Cl", "Cl", "K", "K", "Cl", "Cl", "K", "K", "Cl", "Cl", "V", "V", "V", "V", "V", "V", "V", "V", "V", "V", "V", "V", "V", "V", "V", "V", "V", "V", "V", "V", "V", "V", "V", "V", "V", "V", "V", "V", "V", "V", "V", "V", "V", "V", "V", "V"], "positions_angstrom": [[-2.206, 9.35, 5.544], [2.203, 9.35, 5.544], [-2.202, 6.231, 5.5], [2.207, 6.231, 5.5], [0.0, 0.0, 7.645], [0.0, 6.235, 7.645], [0.0, 3.118, 7.645], [0.0, 9.353, 7.645], [2.2, 3.15, 9.891], [-2.113, 3.146, 9.981], [-2.204, 6.254, 9.854], [2.198, 6.274, 9.866], [-4.404, 6.387, 11.99], [-0.023, 6.221, 12.015], [0.162, 3.197, 12.176], [0.122, 9.353, 13.115], [2.8, 14.978, 15.028], [1.39, 12.922, 15.186], [3.847, 12.218, 15.234], [-0.088, 10.891, 15.051], [2.433, 10.161, 15.097], [0.398, 15.675, 14.772], [0.927, 8.001, 15.039], [-1.057, 13.593, 15.178], [1.88, 17.767, 15.165], [2.364, 16.364, 17.144], [0.894, 14.309, 17.15], [3.356, 13.616, 17.17], [-0.58, 12.221, 17.2], [1.873, 11.525, 17.172], [4.347, 10.83, 17.153], [0.411, 9.449, 17.108], [2.873, 8.773, 17.154], [1.419, 6.683, 17.199], [2.866, 14.995, 19.273], [1.396, 12.917, 19.273], [3.846, 12.224, 19.273], [-0.073, 10.839, 19.273], [2.376, 10.146, 19.273], [0.416, 15.688, 19.273], [0.906, 8.067, 19.273], [-1.053, 13.61, 19.273], [1.886, 17.767, 19.273], [2.376, 16.381, 21.377], [0.906, 14.303, 21.377], [3.356, 13.61, 21.377], [-0.563, 12.224, 21.377], [1.886, 11.531, 21.377], [4.336, 10.839, 21.377], [0.416, 9.453, 21.377], [2.866, 8.76, 21.377], [1.396, 6.682, 21.377]]}, "notes_on_the_results": {"warnings": ["The ceramic's top, from which the height is taken, is at its highest Cl, and 1.07 Å above the bare face's. Of the atoms in its outer 1 Å, 2 of 2 Cl have risen by 0.13 to 1.07 Å. The rest have kept their heights within 0.1 Å."]}, "run_times": ["search of a film's placings with PET-MAD (52 atoms): 36 s on 16 vCPUs (AMD EPYC).", "r²SCAN+rVV10 relaxation of a slab, 5 runs (16 to 52 atoms): 18 to 265 s each on 16 vCPUs (AMD EPYC, Intel Xeon).", "r²SCAN+rVV10 levels of a slab (52 atoms): 38 s on 16 vCPUs (AMD EPYC)."]}